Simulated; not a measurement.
{"material": "Al0.75Sc0.25N with Ga on 50% of the cation sites, stress-free", "series": ["Wurtzites with 24 Ga on cation sites, in a cell of 48 formula units, stress-free: the host changes", "Al0.75Sc0.25N with n Ga on cation sites, in a cell of 48 formula units, stress-free: the number n changes"], "method": "Plane-wave PAW DFT in our DFT code, with static nuclei, in a neutral periodic cell of 48 formula units, Ga24Sc12Al12N48. Structures were searched with the learned potential PET-MAD, which also proposed the steps, and relaxed on r²SCAN+rVV10's forces at the k-point (¼, ¼, ¼). Values in r²SCAN, PBEsol and LDA are each relaxed again in that functional, on its own lattice, and HSE06's are single points on the r²SCAN+rVV10 structures. Energies, gaps and charges are taken on four k-points that include Γ, after a search for lower electronic states, which also tries spin in the main method, and in the others if the gap is narrow. A gap is between the last filled and the first empty level there, a defect's included. The smooth cutoff is centred at 570 eV, or 510 eV in HSE06. The cell's size and c/a are free, and it keeps its hexagonal shape. The cations are in one fixed quasi-random arrangement. Coordinations are Hoppe's effective ones, with their weighted bond lengths. The dopants' and vacancies' sites aren't searched again in the reversed state, so it can differ in energy. Uniform reversal is a climbing elastic band on which the columns of atoms along c are held in step. The atoms are otherwise free. A barrier is its top over the starting state. That top wasn't tested for a second unstable direction, so a lower way may lie beside it. The polarisation is half the charge that a reversal moves along c, by Berry phases. Those phases, and the images' and the reversed state's energies, are at (¼, ¼, ¼). The steepest slope is the field along c at which the band's own path would run downhill throughout. Nothing is relaxed in a field, so it only estimates the intrinsic coercive field. Real films switch by nuclei and moving walls, at lower fields. The free path holds no atoms, and its barrier depends on the cell's size. It was searched with PET-MAD, on which its way between the saddles rests. The other methods have only the saddle that is highest in the main one.", "known_errors": ["The checks against measurements give mean differences, for r²SCAN+rVV10 unless another method is named. Our marks were set beforehand. A value's is in brackets, and changes between compositions or stresses have to be within 50% of their size, with 80% going the right way.", "The polarisation, against the remanent one of AlScN, AlBN, AlYN, AlGdN, GaScN and ZnMgO films: 7% off on 15 values (mark 10%); the changes are 37% off; 6 of 6 go the right way. This met our marks.", "The steepest slope of a uniform reversal's energy against its polarisation, in stress-free cells, against alloy films' coercive fields: 4.0 times as large on 9 values (mark 50%). This missed our marks. In clamped AlScN it's 6 times. Films switch by nuclei and moving walls.", "That slope's relative changes, against those of coercive fields: the changes are 39% off; 12 of 14 go the right way. This met our marks.", "Barriers have no measured values. Other dopants weren't checked, nor the effects of vacancies.", "VASP's r²SCAN+rVV10 differs by 1% on 6 barriers (of 228 meV per formula unit on average).", "In undoped crystals, on 24 barriers (of 409 meV per formula unit on average), the differences from the RPA are 3% for r²SCAN+rVV10, 4% for r²SCAN, 8% for PBEsol, 4% for LDA and 2% for HSE06.", "The free path is searched twice, the second time harder, and the lower sound one is kept. ", "Our DFT code warns that the Berry phases' mesh is coarse, but 2×2×4 k-points changed 7 polarisations by 0.2% at most.", "Another quasi-random arrangement of the dopants changed 12 uniform barriers by 4% on average, and 19 meV per formula unit at most."], "starting_state": {"r²SCAN+rVV10": {"a_A": 3.248, "c_A": 5.139, "c_over_a": 1.582, "mean_u": 0.385, "least_and_most_buckling_of_a_column_A": [0.42, 0.69], "volume_per_cation_site_A3": 23.48, "by_element": {"Ga": {"coordination": 4.0, "bond_A": 1.955, "bader_charge_e": 1.65}, "Al": {"coordination": 4.0, "bond_A": 1.901, "bader_charge_e": 2.49}, "Sc": {"coordination": 4.0, "bond_A": 2.074, "bader_charge_e": 1.89}, "N": {"coordination": 3.9, "bond_A": 1.96, "bader_charge_e": -1.92}}}, "gap_eV": {"r²SCAN+rVV10": 3.3, "HSE06": 4.11}}, "uniform_reversal": {"by the layered hexagonal structure": {"motion": "Each buckled layer flattens, and buckles the other way.", "barrier_meV_per_formula_unit": {"r²SCAN+rVV10": 235.5, "r²SCAN": 246.5, "PBEsol": 208.1, "LDA": 208.4, "HSE06": 240.1}, "polarisation_uC_per_cm2": {"r²SCAN+rVV10": 121.0, "r²SCAN": 120.9, "PBEsol": 121.0, "LDA": 122.9}, "steepest_slope_as_a_field_there_and_back_MV_per_cm": {"r²SCAN+rVV10": [24.9, 24.5], "r²SCAN": [25.8, 25.5], "PBEsol": [22.1, 22.0], "LDA": [22.4, 22.0]}, "reversed_state's_energy_meV_per_formula_unit": {"r²SCAN+rVV10": 3.5, "r²SCAN": 3.4, "PBEsol": 2.9, "LDA": 3.1}, "r²SCAN+rVV10": {"anions'_mean_travel_against_the_cations_A": 1.183, "effective_charge_of_an_anion_over_that_travel_e": -3.0, "images": {"charge_switched_uC_per_cm2": [0.0, 6.8, 16.3, 29.9, 50.5, 81.3, 121.3, 162.4, 192.4, 212.3, 225.9, 235.3, 242.1], "energy_meV_per_formula_unit": [0.0, 10.8, 42.1, 91.5, 153.6, 211.7, 235.2, 210.3, 153.5, 93.3, 45.0, 14.2, 3.5], "largest_force_left_eV_per_A": 0.04}}, "top": {"r²SCAN+rVV10": {"a_A": 3.408, "c_A": 4.46, "c_over_a": 1.309, "mean_u": 0.5003, "least_and_most_buckling_of_a_column_A": [-0.01, 0.0], "volume_per_cation_site_A3": 22.43, "by_element": {"Ga": {"coordination": 4.1, "bond_A": 1.992, "bader_charge_e": 1.69}, "Al": {"coordination": 4.3, "bond_A": 1.963, "bader_charge_e": 2.51}, "Sc": {"coordination": 4.7, "bond_A": 2.116, "bader_charge_e": 1.89}, "N": {"coordination": 4.2, "bond_A": 2.012, "bader_charge_e": -1.95}}}, "gap_eV": {"r²SCAN+rVV10": 2.43, "HSE06": 3.19}}}}, "lowest_free_path_found": {"search": "PET-MAD relaxed 10 paths, towards 1 reversed state. The one that was kept, by its r²SCAN+rVV10 top, began as the route by the layered hexagonal structure, taken by single columns. It has 16 high summits in PET-MAD, of which r²SCAN+rVV10 refined 1.", "barrier_meV_per_formula_unit": {"r²SCAN+rVV10": 90.2, "r²SCAN": 86.6, "PBEsol": 84.8, "LDA": 89.2, "HSE06": 84.7}, "r²SCAN+rVV10": {"barrier_eV_per_cell": 4.33, "barrier_over_the_lowest_uniform_one": 0.38, "columns_at_the_top": {"under a fifth of the way": 16, "on their way": 1, "over four fifths of the way": 7}}, "top": {"r²SCAN+rVV10": {"a_A": 3.27, "c_A": 5.151, "c_over_a": 1.575, "mean_u": 0.4596, "least_and_most_buckling_of_a_column_A": [-0.65, 0.7], "volume_per_cation_site_A3": 23.85, "by_element": {"Ga": {"coordination": 3.9, "bond_A": 1.948, "bader_charge_e": 1.65}, "Al": {"coordination": 4.0, "bond_A": 1.902, "bader_charge_e": 2.5}, "Sc": {"coordination": 4.0, "bond_A": 2.078, "bader_charge_e": 1.9}, "N": {"coordination": 3.8, "bond_A": 1.958, "bader_charge_e": -1.92}}}, "gap_eV": {"r²SCAN+rVV10": 2.9, "HSE06": 3.68}}}, "changes": {"from": "AlN with Sc on 25% of the cation sites, stress-free", "the barrier to uniform reversal by the layered hexagonal structure, in meV per formula unit": {"r²SCAN+rVV10": 118.1, "r²SCAN": 119.7, "PBEsol": 122.7, "LDA": 128.6, "HSE06": 124.8, "methods_agree_on_the_sign": "yes"}, "the barrier on the lowest free path found, in meV per formula unit": {"r²SCAN+rVV10": 15.0, "r²SCAN": 13.4, "PBEsol": 13.4, "LDA": 15.8, "HSE06": 12.4, "methods_agree_on_the_sign": "yes"}, "the polarisation that reverses by the layered hexagonal structure, in μC/cm²": {"r²SCAN+rVV10": 4.1, "r²SCAN": 3.6, "PBEsol": 5.4, "LDA": 6.3, "methods_agree_on_the_sign": "yes"}}, "r²SCAN+rVV10_structure_at_the_top_by_the_layered_hexagonal_structure": {"cell_A": [[10.224, 0.0, 0.0], [0.0, 11.806, 0.0], [0.0, 0.0, 8.92]], "fractional_positions": {"Ga": "0.9975 0.0040 0.9700; 0.1593 0.2545 0.9733; 0.9974 0.0000 0.4714; 0.1585 0.2519 0.4672; 0.9943 0.1670 0.7196; 0.1572 0.4182 0.7240; 0.0021 0.6689 0.2184; 0.9968 0.5016 0.4663; 0.9959 0.6665 0.7226; 0.3278 0.1694 0.2206; 0.4969 0.4119 0.2224; 0.5055 0.2471 0.4721; 0.5021 0.9188 0.2200; 0.5040 0.9161 0.7225; 0.8362 0.2511 0.9766; 0.6719 0.9966 0.4719; 0.8330 0.2476 0.4671; 0.6731 0.1629 0.7238; 0.8378 0.4171 0.7231; 0.6689 0.5042 0.9729; 0.8404 0.9182 0.2204; 0.6706 0.5006 0.4706; 0.8366 0.7506 0.4718; 0.6763 0.6709 0.7211", "Al": "0.9994 0.1637 0.2227; 0.1645 0.4148 0.2150; 0.9990 0.5003 0.9755; 0.1594 0.9189 0.2249; 0.1612 0.7522 0.4710; 0.1590 0.9182 0.7164; 0.3316 0.4989 0.9718; 0.5038 0.7450 0.9672; 0.5046 0.7515 0.4751; 0.6711 0.1618 0.2228; 0.8356 0.7489 0.9686; 0.8389 0.9163 0.7213", "Sc": "0.1573 0.7504 0.9700; 0.3298 0.9972 0.9718; 0.5036 0.2520 0.9783; 0.3346 0.9967 0.4693; 0.3267 0.1711 0.7198; 0.5081 0.4182 0.7215; 0.3335 0.6685 0.2211; 0.3282 0.4950 0.4683; 0.3323 0.6699 0.7196; 0.6731 0.9940 0.9716; 0.8344 0.4122 0.2212; 0.6700 0.6692 0.2218", "N": "0.0022 0.0026 0.2224; 0.1599 0.2509 0.2203; 0.9984 0.1641 0.4619; 0.1525 0.4137 0.4593; 0.9995 0.0023 0.7193; 0.1492 0.2569 0.7208; 0.9977 0.1681 0.9807; 0.1648 0.4214 0.9800; 0.0091 0.5046 0.2115; 0.1602 0.7594 0.2245; 0.0017 0.6661 0.4706; 0.1562 0.9116 0.4703; 0.9988 0.5024 0.7299; 0.1552 0.7578 0.7167; 0.9866 0.6591 0.9706; 0.1547 0.9212 0.9712; 0.3272 0.9991 0.2226; 0.5025 0.2437 0.2243; 0.3306 0.1757 0.4721; 0.5092 0.4125 0.4735; 0.3272 0.9912 0.7196; 0.5121 0.2432 0.7253; 0.3228 0.1729 0.9689; 0.4982 0.4271 0.9697; 0.3295 0.4892 0.2184; 0.5012 0.7587 0.2246; 0.3323 0.6775 0.4717; 0.5116 0.9109 0.4735; 0.3228 0.4941 0.7223; 0.5117 0.7513 0.7178; 0.3417 0.6618 0.9703; 0.5004 0.9025 0.9693; 0.6710 0.9988 0.2229; 0.8348 0.2376 0.2266; 0.6682 0.1621 0.4613; 0.8347 0.4165 0.4733; 0.6744 0.9984 0.7211; 0.8323 0.2501 0.7177; 0.6785 0.1676 0.9858; 0.8370 0.4166 0.9715; 0.6572 0.4943 0.2204; 0.8440 0.7568 0.2154; 0.6678 0.6681 0.4718; 0.8359 0.9148 0.4814; 0.6812 0.5080 0.7234; 0.8369 0.7548 0.7251; 0.6697 0.6717 0.9717; 0.8455 0.9082 0.9604"}}, "run_times": ["one route's r²SCAN+rVV10 relaxations and elastic bands in our DFT code, with starts and steps from PET-MAD (96 atoms): 1,752 s on 8 vCPUs (Intel Xeon).", "a search for paths with PET-MAD, and its r²SCAN+rVV10 saddles in our DFT code, 2 runs (96 atoms): 4,116 to 12,078 s each on 8 vCPUs (Intel Xeon).", "r²SCAN+rVV10 single points in our DFT code, with a search for lower electronic states and Bader charges (96 atoms): 913 s on 8 vCPUs (Intel Xeon).", "the phases, bands and saddle relaxed again in r²SCAN, in our DFT code, with steps from PET-MAD (96 atoms): 662 s on 8 vCPUs (Intel Xeon).", "r²SCAN single points in our DFT code, with a search for lower electronic states (96 atoms): 426 s on 8 vCPUs (AMD EPYC).", "the phases, bands and saddle relaxed again in PBEsol, in our DFT code, with steps from PET-MAD (96 atoms): 483 s on 8 vCPUs (AMD EPYC).", "PBEsol single points in our DFT code, with a search for lower electronic states (96 atoms): 93 s on 8 vCPUs (Intel Xeon).", "the phases, bands and saddle relaxed again in LDA, in our DFT code, with steps from PET-MAD (96 atoms): 378 s on 8 vCPUs (Intel Xeon).", "LDA single points in our DFT code, with a search for lower electronic states (96 atoms): 91 s on 8 vCPUs (Intel Xeon).", "HSE06 single points in our DFT code, with a search for lower electronic states (96 atoms): 1,076 s on 16 vCPUs (AMD EPYC).", "r²SCAN+rVV10 single points in our DFT code, with a search for lower electronic states and Berry phases (96 atoms): 528 s on 8 vCPUs (AMD EPYC).", "r²SCAN single points in our DFT code, with a search for lower electronic states and Berry phases (96 atoms): 1,479 s on 8 vCPUs (Intel Xeon).", "PBEsol single points in our DFT code, with a search for lower electronic states and Berry phases (96 atoms): 186 s on 8 vCPUs (Intel Xeon).", "LDA single points in our DFT code, with a search for lower electronic states and Berry phases (96 atoms): 173 s on 8 vCPUs (Intel Xeon)."]}